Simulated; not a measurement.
{"formula": "La2InAl3", "space_group": "Fmmm", "property": "orbital make-up of the electronic states", "method": {"name": "r²SCAN, with Löwdin's projections of the states", "program": "our DFT code", "known_error": "In our tests on 61 crystals, our DFT code and VASP agreed within 0.05 eV on a centre and 1 point on a share nine times in ten, but another choice of orbitals often changes a share by 10 to 60% of itself, and typically moves a centre by 0.1 eV, or by 0.3 for an early metal's d and 0.7 for a metal's p."}, "notes": ["Our DFT code projects the states on free atoms' orbitals, made orthogonal by Löwdin's method, and our own script averages over energy, so counts and shares are approximate.", "A shell's centre is the mean energy of the middle 80% of its filled states, over all its element's atoms, and its marks are the means around their 10% and 90% points. Its count includes its share of the bonds, so a formally empty shell has one too.", "Energies are from the Fermi level, and states are counted down to −12 eV, or −17 for La 5d, In 5s, In 5p and Al 3p. A shell may have gaps between its marks, so its centre is a mean and needn't be a level. Weight in a distant band can pull a mark far out, and the centre too.", "Densities of states are of both spins, and are converged to about 5%, except beside narrow peaks and in dips. Those at the Fermi level are averaged over about 0.1 eV, so beside a steep edge they take in its tail.", "The rest of the states lies in shells that aren't named, such as most elements' outer s, or in no orbital, as between the atoms. Most metals' empty p shells aren't projected on, so their neighbours' counts and shares take in part of that weight.", "The d shell of La is wide enough to take in part of the neighbours' states, so its weight in the filled states and at the Fermi level can be too high.", "The f shell of La is empty in the free atom, so its count is mixed in from other states, and its weight in the filled states and at the Fermi level depends much on the projection.", "These states are calculated without spin–orbit coupling, which would split In 5p."], "caution": "The crystal's structure or ground state is in some doubt; see the notes after the results.", "structure": {"cell": {"a": 9.011, "b": 9.055, "c": 15.683}, "sites": [["La", "8f", 0.25, 0.25, 0.25], ["La", "8g", 0.2503, 0, 0], ["In", "8i", 0, 0, 0.1667], ["Al", "8i", 0, 0, 0.3369], ["Al", "16m", 0, 0.2448, 0.4184]], "relaxed_in": "r²SCAN", "starting_structure": "a calculated one from the Alexandria database"}, "values": {"filled_shells": {"La 5d": {"electrons_per_atom": 2.1, "centre_eV": -1.47, "lower_mark_eV": -5.4, "upper_mark_eV": -0.2}, "La 4f": {"electrons_per_atom": 0.1, "centre_eV": -1.29, "lower_mark_eV": -4.0, "upper_mark_eV": -0.2}, "In 5s": {"electrons_per_atom": 1.0, "centre_eV": -6.04, "lower_mark_eV": -7.4, "upper_mark_eV": -3.2}, "In 5p": {"electrons_per_atom": 2.3, "centre_eV": -1.95, "lower_mark_eV": -5.4, "upper_mark_eV": -0.4}, "Al 3p": {"electrons_per_atom": 2.2, "centre_eV": -1.97, "lower_mark_eV": -5.6, "upper_mark_eV": -0.5}}, "states_at_the_fermi_level_per_eV_per_atom": 0.5, "mean_states_per_eV_per_atom_in_ranges_from_the_fermi_level": {"−1.5 to 0 eV": 0.8, "−0.3 to 0 eV": 0.59, "0 to 0.3 eV": 0.48, "0 to 1.5 eV": 0.45}, "shares_at_the_fermi_level_percent": {"La 5d": 61, "Al 3p": 24, "In 5p": 7, "La 4f": 4, "the rest": 4}, "states_at_the_fermi_level_per_eV_per_atom_of_its_element": {"La 5d": 0.91, "La 4f": 0.055, "In 5s": 0.012, "In 5p": 0.21, "Al 3p": 0.24}}, "ground_state": {"method": "r²SCAN", "program": "our DFT code", "energy_above_hull_meV_per_atom": 22, "magnetic_order": "none"}, "notes_on_the_results": {"notes": ["Within 1.5 eV of the Fermi level the density of states, per eV and atom and averaged over about 0.1 eV, is highest (1.40) at −0.55 eV. It stays above half of that from −0.88 to −0.28 eV. Within 1.5 eV of the Fermi level it is lowest (0.13) at +0.95 eV.", "The remaining notes are on the crystal's structure and ground state.", "The crystal's relaxation moved far from the starting structure."]}, "run_times": {"this_property": ["Our DFT code, r²SCAN single point with density of states (12 atoms, 6×6×6 k-mesh, 11×11×11 k-mesh for the density of states): 38 s on 16 vCPUs (AMD EPYC)."]}}